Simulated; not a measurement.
{"property": "charge levels of a point defect", "host": "4H-SiC", "formula": "SiC", "space_group": "P6_3mc", "defect": "P on a site of C", "symbol": "P_C", "method": "The defects' values and the gaps are calculated by DFT, and not measured. The main ones are the hybrid HSE06's, with r²SCAN's beside them where those were obtained. The program is the DFT code, a plane-wave PAW code, at 420 eV, with one mean-value k-point in each supercell. In every functional the cell is held at r²SCAN's lattice, and the host's sites and the distances between them are r²SCAN's. At each charge r²SCAN relaxed many starts in the small cell (sites, bonds made or broken, spins and random moves), and the best of those in the main cell. HSE06 then relaxed the best few at the charges that might be stable, with further starts where a carrier might settle on one atom. In the main cell the lowest states' energies add r²SCAN's change from that k-point to a 2×2×2 mesh. Charged cells have Kumagai and Oba's correction (Phys. Rev. B 89, 195205), by our own code, with the static permittivity. Band edges are the perfect crystal's in the same functional, a hybrid's from a coarse mesh plus r²SCAN's change to a fine one, and they aren't shifted to the measured gap. As a check of the size, r²SCAN's lowest structures were relaxed again in the large cell. There is no spin–orbit coupling, dispersion term or vibrational energy. Each run's spin is collinear and fixed. Open shells with no net spin were tried only on dangling bonds in a covalent crystal, or where some moments had turned over by themselves. Holes on separate anions were mostly tried only with parallel spins, so their net spin is undecided.", "known_error": "Against 60 measured levels of pairs, most of them in Si and none a deep one in an oxide, this method's HSE06 missed by 0.09 eV on average and by at most 0.42, so close levels or spins may be in the wrong order, and 14 of the 60 came out metastable or at or beyond a band's edge. Against 18 measured binding energies HSE06 missed by 0.21 eV on average and by at most 0.74, nearly always binding too strongly. Other functionals' values weren't checked against measurements. Levels in wide-gap oxides and nitrides are probably less sure, since they move with the share of exact exchange. The large cell moved about 95% of r²SCAN's levels and bindings by 0.09 eV or less, though it tends to move a layered host's further. Searching 61 defects again, with three times the random moves, found a lower state in HSE06 for 5 of them, by 0.2 to 0.5 eV, and at 7 of 183 stable charges.", "definitions": "Each charge has the lowest sites, shape and spin that were found for it, so a level may join states on unlike sites. Levels are thermodynamic. Stable charges, structures and unlabelled values are HSE06's. A level at or just beyond an edge is of a localised state, and may lie inside the real gap, above all where HSE06's is too narrow. Another functional's values are for the same charges, from its own valence band, and may lie outside its own gap. They're left out where no such state was obtained in it, or its lowest isn't counted. A state isn't counted if a carrier has over 30% of its weight spread on the far half of the atoms, so shallow, hydrogen-like levels are missing, and such a donor or acceptor shows as charged across the gap. Nor is one in which the host breaks down at an extreme charge, by joining its anions with more holes than the parts bring or by further atoms leaving their sites, though most that have a milder charge's shape do count, as do most pairs with v_O at +2. Such states weren't searched in full. A state's energy is its cell's less the perfect cell's, with its electrons exchanged at the valence band's top and no reservoir for its atoms. Its nearest atoms are in Å from its middle. An atom's moment is the spin in its share of the cell, which can be a neighbour's dangling bond's. A small v is a vacancy.", "notes_with_values_in_HSE06_unless_they_name_another_method": [], "band_gap_eV": {"HSE06": 3.14, "r2SCAN": 2.6}, "stable_charges_in_HSE06": [1], "charge_transition_levels": [], "states": [{"method": "HSE06, with r²SCAN's change to the finer mesh in its energy", "charge": 1, "stable_for_fermi_levels_eV": [0.0, 3.14], "net_spin_μB": 0, "structure": "One P lies on a 4-fold site of C, with 4 Si at 2.15 Å.", "energy_eV": {"HSE06": -505.024}, "of_which_Kumagai_Oba_correction_eV": 0.234, "nearest_atoms": ["P 0.00 0.00 0.00", "Si 0.00 2.02 0.74", "Si 1.75 -1.00 0.74", "Si -1.75 -1.01 0.74", "Si 0.00 0.00 -2.15"], "next_state_found": {"method": "HSE06, with r²SCAN's change to the finer mesh in its energy", "higher_by_eV": {"HSE06": 0.02}, "net_spin_μB": 0, "structure": "One P lies on a 4-fold site of C, with 4 Si at 2.14 to 2.16 Å."}}], "search": {"charges_tried": [-1, 0, 1, 2, 3], "r2SCAN_relaxations_in_the_small_cell": 249, "r2SCAN_relaxations_in_the_main_cell": 9, "HSE06_relaxations": 2}, "host_crystal": {"lattice": "relaxed in r²SCAN", "primitive_cell_Å": ["3.0775 0.0000 0.0000", "-1.5388 2.6652 0.0000", "0.0000 0.0000 10.0765"], "atoms_Å": ["Si 0.0000 0.0000 10.0762", "Si 0.0000 0.0000 5.0380", "Si 0.0000 1.7768 2.5194", "Si 1.5388 0.8884 7.5577", "C 0.0000 0.0000 1.8885", "C 0.0000 0.0000 6.9268", "C 0.0000 1.7768 4.4143", "C 1.5388 0.8884 9.4526"], "static_permittivity_in_r2SCAN_xx_yy_zz": [9.7, 9.7, 10.4], "supercells": {"small": {"atoms": 96, "nearest_image_Å": 10.7}, "main": {"atoms": 160, "nearest_image_Å": 12.3, "matrix": [[0, 4, 0], [2, -1, -1], [-5, -2, 0]], "k_point": [0.188, 0.145, 0.25]}, "large": {"atoms": 320, "nearest_image_Å": 15.9}}}, "run_times": ["search of many r²SCAN relaxations, four at a time, in the small cell, 5 runs (96 atoms): 362 to 792 s each on 16 vCPUs (AMD EPYC).", "r²SCAN relaxation, in the main cell, 10 runs: 27 to 90 s each on 8 vCPUs (AMD EPYC).", "HSE06 band edges, in the primitive cell (8 atoms): 8 s on 32 vCPUs (AMD EPYC).", "r²SCAN band edges, in the primitive cell, 2 runs (8 atoms): 6 to 10 s each on 32 vCPUs (AMD EPYC).", "HSE06 relaxation, in the main cell, 3 runs: 5 s each on one H100.", "r²SCAN single point, in the main cell on 2×2×2 k-points, 5 runs: 27 to 47 s each on 16 vCPUs (AMD EPYC).", "r²SCAN single point, in the main cell, 2 runs: 22 to 23 s each on 8 vCPUs (AMD EPYC).", "r²SCAN relaxation, in the large cell: 31 s on 32 vCPUs (AMD EPYC).", "r²SCAN relaxation, in the large cell: 4 s on one H100."]}